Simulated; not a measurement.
{"formula": "Ag2SiP2", "space_group": "I-42d", "property": "Raman spectrum", "method": {"name": "harmonic modes at Γ, from force constants, Born charges and Raman tensors by perturbation theory in r²SCAN, with Placzek's formula for a powder's areas at 532 nm and 300 K, off resonance", "program": "The DFT code, with our own scripts for the modes, their symmetries and their areas", "known_error": "In our tests on 40 insulators, half of 110 measured Raman lines were met within 1.4%, and nine in ten within 7%."}, "notes": ["Strongest means of largest area. Widths aren't calculated, and a narrow line may stand taller.", "Only a few kinds of bond are examined in naming a mode's motion, so it may also stretch others.", "Stability away from Γ wasn't calculated."], "caution": "Some of these results are doubtful; see the notes after them.", "structure": {"cell": {"a": 6.562, "c": 8.524}, "sites": [["Ag", "8d", 0.4483, 0.25, 0.125], ["Si", "4a", 0, 0, 0], ["P", "8d", 0.8302, 0.25, 0.125]], "relaxed_in": "r²SCAN", "starting_structure": "a calculated one from the Materials Project"}, "values": {"lines_allowed_by_symmetry": 16, "strongest_line_cm-1": null, "strongest_line_percent_of_area": null, "strongest_line_efficiency_1e-9_per_cm_per_sr": null, "total_efficiency_1e-9_per_cm_per_sr": null, "lines": [{"frequency_cm-1": 41, "symmetry": "B2", "area_percent_of_strongest": null, "kinetic_energy_and_motion": "Ag 97%"}, {"frequency_cm-1": 50, "symmetry": "E", "area_percent_of_strongest": null, "kinetic_energy_and_motion": "Ag 89%"}, {"frequency_cm-1": 96, "symmetry": "B1", "area_percent_of_strongest": null, "kinetic_energy_and_motion": "Ag 94%"}, {"frequency_cm-1": 97, "symmetry": "A1", "area_percent_of_strongest": null, "kinetic_energy_and_motion": "Ag 98%"}, {"frequency_cm-1": 99, "symmetry": "E", "area_percent_of_strongest": null, "kinetic_energy_and_motion": "Ag 98%"}, {"frequency_cm-1": 127, "symmetry": "B2", "area_percent_of_strongest": null, "kinetic_energy_and_motion": "Si 45%, P 30%, Ag 25%"}, {"frequency_cm-1": 140, "symmetry": "E", "area_percent_of_strongest": null, "kinetic_energy_and_motion": "P 37%, Ag 32%, Si 31%"}, {"frequency_cm-1": 232, "symmetry": "E", "area_percent_of_strongest": null, "kinetic_energy_and_motion": "P 87%"}, {"frequency_cm-1": 254, "symmetry": "B2", "area_percent_of_strongest": null, "kinetic_energy_and_motion": "P 85%"}, {"frequency_cm-1": 260, "symmetry": "E", "area_percent_of_strongest": null, "kinetic_energy_and_motion": "P 62%, Si 28%"}, {"frequency_cm-1": 285, "symmetry": "B1", "area_percent_of_strongest": null, "kinetic_energy_and_motion": "Si 51%, P 44%"}, {"frequency_cm-1": 320, "symmetry": "A1", "area_percent_of_strongest": null, "kinetic_energy_and_motion": "P 98%"}, {"frequency_cm-1": 411, "symmetry": "B1", "area_percent_of_strongest": null, "kinetic_energy_and_motion": "P 51%, Si 48%; stretches Si–P"}, {"frequency_cm-1": 460, "symmetry": "B2", "area_percent_of_strongest": null, "kinetic_energy_and_motion": "P 63%, Si 37%; stretches Si–P"}, {"frequency_cm-1": 469, "symmetry": "E", "area_percent_of_strongest": null, "kinetic_energy_and_motion": "Si 64%, P 36%; stretches Si–P"}, {"frequency_cm-1": 509, "symmetry": "E", "area_percent_of_strongest": null, "kinetic_energy_and_motion": "Si 52%, P 48%; stretches Si–P"}], "optical_modes_by_where_symmetry_allows_them": {"Raman": "2A1 + 3B1", "Raman and infrared": "4B2 + 7E", "neither Raman nor infrared": "4A2"}, "mean_electronic_permittivity": 12.45}, "ground_state": {"method": "r²SCAN", "program": "dft", "energy_above_hull_meV_per_atom": 0, "magnetic_order": "none"}, "notes_on_the_results": {"notes": ["In r²SCAN the least direct gap is only 0.38 eV, under our limit of 0.7 eV, below which a response of third order depends strongly on the gap, and may not be converged. So the lines' areas are unsettled, and nothing that rests on them counts as a value.", "Its lines under 50 cm⁻¹ aren't counted among the strongest, in the shares or in the efficiencies. They lie close to the laser's own line, and their areas go nearly as the inverse square of an unsure frequency. As calculated, and in percent of the strongest line above 50 cm⁻¹, those areas are 119 at 41 and 22 at 50 cm⁻¹.", "By the unsettled areas, the line of largest area above 50 cm⁻¹, at 320 cm⁻¹ and of symmetry A1, has an efficiency of 729 × 10⁻⁹ per cm and steradian, and 25% of the area of all the transverse lines above 50 cm⁻¹. Together, they have 2975 × 10⁻⁹ per cm and steradian.", "In the vibration at 320 cm⁻¹, with the largest move of an atom taken as 0.1 Å, the first-order changes of length include +0.05 Å for Si–P (2.25 Å long) and −0.11 to −0.02 Å for Ag–P (2.51 to 2.55 Å long, and changing most at 2.51).", "With a least direct gap of only 0.38 eV in r²SCAN, the Raman strengths are rough, and in our test a gap of 1.2 eV gave ZnO the wrong strongest line. They grow fast as a gap narrows, so any error in the gap shows in them, and a laser of 2.33 eV that is near the real gap, or above it, gives other strengths, by resonance.", "Polar modes are given at their transverse frequencies, with only the Raman area that is scattered within about 15 cm⁻¹ of those. Their longitudinal and oblique waves scatter at other frequencies, up to 527 cm⁻¹, and are left out of the lines, the total and the shares.", "The remaining notes are on the crystal's structure and ground state.", "In r²SCAN, a gap as narrow as this crystal's is often half the real one, or less."]}, "run_times": {"this_property": ["r²SCAN DFPT Γ-point phonons, permittivity and Born charges with their ground state (10 atoms, 192 k-points, further k-points of its own for the field's response): 76 s on 16 vCPUs (AMD EPYC).", "r²SCAN DFPT Raman tensors and χ⁽²⁾ with their ground state (10 atoms, 4×4×4 k-mesh, 7×7×7 k-mesh for the density and further k-points of its own for the field's response): 6.5 min on 16 vCPUs (Intel Xeon).", "Together these used 2.1 vCPU-hours."]}}